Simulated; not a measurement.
{"formula": "SbF5", "space_group": "C2/c", "property": "electronic permittivity and Born charges", "method": {"name": "HSE06 perturbation theory, with the ions held, on the structure from r²SCAN+rVV10", "program": "dft", "known_error": "In our tests of HSE06 on 19 crystals without moments, the electronic permittivity was typically 2% from the measured one, and at worst 35% too low."}, "notes": ["The indices and the reflectance, at normal incidence, hold well below the gap and above the vibrations, and the polarisability is by Clausius and Mossotti's relation. A single permittivity is a mean over directions, and the single index and the reflectance follow from the mean electronic permittivity. The principal indices are listed lowest first, and the birefringence is their spread.", "Tensors have x along a and y in the plane of a and b, and a Born tensor is that of the atom at its site's listed position, with a row for each direction of the field. An element's sites are numbered in the structure's order.", "The structure's stability wasn't tested in HSE06.", "The values leave out spin–orbit coupling.", "The remaining notes are on the crystal's structure and ground state.", "The gap of a halide in r²SCAN+rVV10 is typically 25 to 35% too narrow, by our tests."], "caution": "The crystal's structure or ground state is in some doubt; see the notes after the results.", "structure": {"cell": {"a": 9.496, "b": 4.891, "c": 7.557, "beta": 113.87}, "sites": [["Sb", "4a", 0, 0, 0], ["F", "4e", 0, 0.1543, 0.25], ["F", "8f", 0.0925, 0.314, 0.959], ["F", "8f", 0.1924, 0.1523, 0.6382]], "relaxed_in": "r²SCAN+rVV10", "starting_structure": "a calculated one from the Alexandria database"}, "values": {"electronic_permittivity": 2.13, "refractive_index": 1.46, "principal_refractive_indices": [1.444, 1.455, 1.479], "birefringence": 0.035, "reflectance_below_the_gap": 0.035, "electronic_polarisability_Å3_per_formula_unit": 5.24, "electronic_permittivity_tensor": [[2.13, 0, -0.03], [0, 2.08, 0], [-0.03, 0, 2.18]], "born_charges_e": [{"site": "Sb", "mean": 4.26, "tensor": [[4.08, -0.11, -0.41], [0.04, 3.84, 0.06], [-0.4, 0.38, 4.85]]}, {"site": "F1", "mean": -1.17, "tensor": [[-0.84, 0, 0.66], [0, -0.66, 0], [0.65, 0, -2.02]]}, {"site": "F2", "mean": -0.77, "tensor": [[-0.72, -0.18, 0.05], [-0.19, -0.92, 0.04], [0.04, 0.02, -0.67]]}, {"site": "F3", "mean": -0.77, "tensor": [[-0.9, -0.14, -0.17], [-0.13, -0.68, -0.1], [-0.16, -0.09, -0.75]]}]}, "ground_state": {"method": "r²SCAN+rVV10", "program": "dft", "energy_above_hull_meV_per_atom": 0, "magnetic_order": "none"}, "notes_on_the_results": {"notes": ["The remaining notes are on the crystal's structure and ground state.", "The crystal's relaxation moved far from the starting structure."]}, "run_times": {"this_property": ["HSE06 single point (12 atoms, 15 k-points): 6 s on 16 vCPUs (AMD EPYC).", "HSE06 DFPT permittivity and Born charges with their ground state (12 atoms, 15 k-points, further k-points of its own for the field's response): 31 s on 16 vCPUs (AMD EPYC).", "Together these used 9.9 vCPU-minutes."]}}